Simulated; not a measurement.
{"material": "Ca(111) on AlN(11−20) (wurtzite structure)", "family": "metal films on covalent crystals", "design": {"metal": "Ca(111)", "substrate": "AlN(11-20)"}, "interface": "Ca(111) on AlN(11−20) (wurtzite structure)", "metal_structure": "fcc", "model": "A clean film on a clean face, at 0 K. It is strained to a common cell with at least six of its atoms to a layer, and never to a smaller one or a multiple of that, even where the two lattices match, so it usually meets the face at many different sites. The work of adhesion is the work to part them, or twice the metal's surface energy if that is less. The contact angle follows from it by the Young–Dupré equation.", "method": "r²SCAN+rVV10 with PAW at 450 eV, in the DFT code. The learned potential PET-MAD searched for the face's reconstruction and the film's placing, and DFT relaxed the lowest that it found, with the ceramic's lower half held and the film's outer layers rigid. There is no dipole correction. Each material's crystal and surface energy, and an insulator's band edges, were calculated once beforehand, and aren't among this design's timed runs.", "check_against_measurements": {"summary": "This method failed its check. The work of adhesion was compared with published wetting, mostly read at second hand. Nearly all is of liquid drops, whose works were divided by 0.78, the median ratio of the liquids' measured tensions to the calculated surface energies. On 27 pairs, changes were 0.65 J/m² off, where 0.45 was allowed and predicting none gives 0.61, and the values were 0.7 J/m² too high on average, perhaps because the measured faces were oxidised. Changes of metal on one crystal were 0.44 off, against 0.70, and changes of crystal 0.92, against 0.36. The angle was not scored, and the height and the barrier are unchecked. Only six of the listed crystals were compared, and no film of Sb, Bi or a compound.", "properties": {}}, "warnings": ["To fit the cell, the film is strained by over 7% in one direction, far more than a thick film would hold. The work to part is that strained film's, while the metal's surface energy, which sets the contact angle and caps the work of adhesion, is the unstrained one."], "caution": "Some of these results are doubtful; see the notes after them.", "work_of_adhesion_J_per_m2": 1.12, "work_to_part_J_per_m2": 2.05, "work_to_part_before_sides_relax_J_per_m2": 2.46, "work_to_part_by_PET_MAD_J_per_m2": 1.7, "given_back_as_sides_relax_J_per_m2": {"film": 0.15, "ceramic": 0.26}, "contact_angle_degrees": 0, "metal_surface_energy_J_per_m2": 0.56, "ceramic_surface_energy_mean_of_both_faces_J_per_m2": 2.71, "first_layer_above_highest_ceramic_atom_angstrom": 2.15, "first_layer_to_nearest_ceramic_atom": {"Ca–Al": {"least_angstrom": 3.14, "mean_angstrom": 3.16, "film_atoms": 6, "film_atoms_near_the_least": 6, "near_means_within_angstrom": 0.35}, "Ca–N": {"least_angstrom": 2.26, "mean_angstrom": 2.27, "film_atoms": 6, "film_atoms_near_the_least": 6, "near_means_within_angstrom": 0.35}}, "in_the_top_angstrom_of_a_cell_of_the_bare_face": "2 N and 2 Al", "area_angstrom2": 80.2, "film_principal_strains": [0.0902, -0.0805], "angle_as_laid_between_film_shortest_in_plane_bond_and_face_shortest_repeat_degrees": 12.2, "k_mesh": [4, 3, 1], "electron_barrier_with_HSE06_edges_eV": 2.68, "ceramic_HSE06_gap_on_its_mesh_eV": 5.63, "barrier_range_over_the_middle_atoms_eV": 0.1, "barrier_definition": "The bulk's HSE06 conduction edge, lined up on the electrostatic potential at the slab's middle atoms, less the slab's r²SCAN+rVV10 Fermi level. The range is the span of those atoms' line-ups. That span is between single sites of a thin, relaxed slab, and isn't the mean's error. In 173 test designs the innermost atoms alone moved the mean by at most about 0.25 eV.", "bulk_HSE06_and_r2SCAN_edges_seconds_on_16_CPUs": 20, "structure_relaxed_by_PET_MAD": {"cell_angstrom": [[-5.374, 4.973, 0.0], [-5.374, -9.945, 0.0], [0.0, 0.0, 30.478]], "elements": ["Al", "Al", "Al", "Al", "Al", "Al", "N", "N", "N", "N", "N", "N", "Al", "Al", "Al", "N", "N", "N", "Al", "Al", "Al", "N", "N", "N", "Al", "Al", "Al", "N", "N", "N", "Al", "Al", "Al", "N", "N", "N", "Al", "Al", "Al", "Al", "Al", "Al", "N", "N", "N", "N", "N", "N", "Al", "Al", "Al", "Al", "Al", "Al", "N", "N", "N", "N", "N", "N", "Al", "Al", "Al", "N", "N", "N", "Al", "Al", "Al", "N", "N", "N", "Ca", "Ca", "Ca", "Ca", "Ca", "Ca", "Ca", "Ca", "Ca", "Ca", "Ca", "Ca", "Ca", "Ca", "Ca", "Ca", "Ca", "Ca", "Ca", "Ca", "Ca", "Ca", "Ca", "Ca"], "positions_angstrom": [[-6.111, -5.057, 5.665], [-0.736, -0.084, 5.665], [-6.111, -0.084, 5.665], [-4.64, -7.544, 5.665], [-4.64, 2.401, 5.665], [-4.64, -2.572, 5.665], [-6.269, -1.848, 5.5], [-6.269, -6.821, 5.5], [-6.269, 3.124, 5.5], [-9.856, -4.335, 5.5], [-4.481, 0.638, 5.5], [-4.481, -4.335, 5.5], [-8.949, -4.956, 6.987], [-3.575, 0.017, 6.987], [-3.575, -4.956, 6.987], [-8.956, -1.881, 7.018], [-3.582, 3.092, 7.018], [-3.582, -1.881, 7.018], [-7.175, -2.469, 6.987], [-7.175, -7.442, 6.987], [-1.8, -2.469, 6.987], [-7.168, -4.367, 7.019], [-1.794, 0.606, 7.019], [-7.168, 0.606, 7.019], [-6.27, -4.969, 8.59], [-0.896, 0.004, 8.59], [-6.27, 0.004, 8.59], [-6.27, -1.894, 8.59], [-6.27, -6.867, 8.59], [-6.27, 3.078, 8.59], [-4.479, -7.456, 8.59], [-4.479, 2.49, 8.59], [-4.479, -2.483, 8.59], [-9.853, -4.38, 8.59], [-4.479, 0.592, 8.59], [-4.479, -4.38, 8.59], [-8.956, -4.972, 10.128], [-3.58, -0.0, 10.128], [-3.58, -4.972, 10.127], [-7.168, -2.487, 10.126], [-7.168, -7.458, 10.126], [-1.793, -2.486, 10.127], [-8.958, -1.896, 10.146], [-3.584, 3.076, 10.147], [-3.583, -1.896, 10.148], [-7.165, -4.382, 10.147], [-1.79, 0.59, 10.148], [-7.164, 0.59, 10.148], [-6.275, -4.967, 11.709], [-0.899, 0.002, 11.706], [-6.271, -0.001, 11.705], [-4.478, -7.455, 11.704], [-4.473, 2.486, 11.707], [-4.473, -2.486, 11.708], [-6.256, -1.89, 11.702], [-6.258, -6.858, 11.7], [-6.253, 3.083, 11.7], [-9.869, -4.373, 11.703], [-4.488, 0.593, 11.71], [-4.492, -4.375, 11.702], [-8.924, -5.006, 13.167], [-3.541, -0.052, 13.173], [-3.545, -5.01, 13.164], [-8.944, -1.877, 13.236], [-3.563, 3.097, 13.236], [-3.55, -1.894, 13.239], [-7.211, -2.524, 13.164], [-7.207, -7.493, 13.157], [-1.812, -2.534, 13.168], [-7.193, -4.362, 13.236], [-1.813, 0.612, 13.236], [-7.184, 0.599, 13.238], [-6.577, 0.036, 15.358], [-9.397, 2.511, 15.389], [-9.521, -2.253, 15.396], [-6.642, 5.101, 15.378], [-12.085, 0.228, 15.411], [-9.465, 7.584, 15.376], [-6.071, 2.006, 18.638], [-8.743, 4.499, 18.623], [-9.408, 0.135, 18.582], [-10.076, -4.215, 18.637], [-12.105, 2.622, 18.575], [-12.781, -1.738, 18.626], [-5.036, 3.748, 21.774], [-7.723, 6.234, 21.774], [-8.619, 2.091, 21.774], [-9.515, -2.053, 21.774], [-11.306, 4.577, 21.774], [-12.202, 0.433, 21.774], [-8.022, -0.12, 24.978], [-10.709, 2.367, 24.978], [-11.605, -1.777, 24.978], [-7.126, 4.024, 24.978], [-14.292, 0.709, 24.978], [-9.813, 6.511, 24.978]]}, "structure_relaxed_by_DFT": {"cell_angstrom": [[-5.374, 4.973, 0.0], [-5.374, -9.945, 0.0], [0.0, 0.0, 30.478]], "elements": ["Al", "Al", "Al", "Al", "Al", "Al", "N", "N", "N", "N", "N", "N", "Al", "Al", "Al", "N", "N", "N", "Al", "Al", "Al", "N", "N", "N", "Al", "Al", "Al", "N", "N", "N", "Al", "Al", "Al", "N", "N", "N", "Al", "Al", "Al", "Al", "Al", "Al", "N", "N", "N", "N", "N", "N", "Al", "Al", "Al", "Al", "Al", "Al", "N", "N", "N", "N", "N", "N", "Al", "Al", "Al", "N", "N", "N", "Al", "Al", "Al", "N", "N", "N", "Ca", "Ca", "Ca", "Ca", "Ca", "Ca", "Ca", "Ca", "Ca", "Ca", "Ca", "Ca", "Ca", "Ca", "Ca", "Ca", "Ca", "Ca", "Ca", "Ca", "Ca", "Ca", "Ca", "Ca"], "positions_angstrom": [[-6.111, -5.057, 5.665], [-0.736, -0.084, 5.665], [-6.111, -0.084, 5.665], [-4.64, -7.544, 5.665], [-4.64, 2.401, 5.665], [-4.64, -2.572, 5.665], [-6.269, -1.848, 5.5], [-6.269, -6.821, 5.5], [-6.269, 3.124, 5.5], [-9.856, -4.335, 5.5], [-4.481, 0.638, 5.5], [-4.481, -4.335, 5.5], [-8.949, -4.956, 6.987], [-3.575, 0.017, 6.987], [-3.575, -4.956, 6.987], [-8.956, -1.881, 7.018], [-3.582, 3.092, 7.018], [-3.582, -1.881, 7.018], [-7.175, -2.469, 6.987], [-7.175, -7.442, 6.987], [-1.8, -2.469, 6.987], [-7.168, -4.367, 7.019], [-1.794, 0.606, 7.019], [-7.168, 0.606, 7.019], [-6.27, -4.969, 8.59], [-0.896, 0.004, 8.59], [-6.27, 0.004, 8.59], [-6.27, -1.894, 8.59], [-6.27, -6.867, 8.59], [-6.27, 3.078, 8.59], [-4.479, -7.456, 8.59], [-4.479, 2.49, 8.59], [-4.479, -2.483, 8.59], [-9.853, -4.38, 8.59], [-4.479, 0.592, 8.59], [-4.479, -4.38, 8.59], [-8.957, -4.97, 10.135], [-3.583, 0.002, 10.135], [-3.583, -4.97, 10.136], [-7.166, -2.484, 10.136], [-7.167, -7.456, 10.135], [-1.792, -2.484, 10.134], [-8.957, -1.894, 10.133], [-3.583, 3.078, 10.135], [-3.582, -1.895, 10.134], [-7.167, -4.381, 10.133], [-1.793, 0.592, 10.134], [-7.166, 0.592, 10.134], [-6.277, -4.962, 11.708], [-0.903, 0.01, 11.707], [-6.276, 0.004, 11.706], [-4.473, -7.448, 11.706], [-4.473, 2.494, 11.707], [-4.473, -2.48, 11.708], [-6.256, -1.887, 11.69], [-6.258, -6.856, 11.689], [-6.255, 3.089, 11.687], [-9.87, -4.369, 11.686], [-4.491, 0.6, 11.692], [-4.493, -4.371, 11.689], [-8.938, -4.988, 13.183], [-3.557, -0.027, 13.19], [-3.563, -4.99, 13.193], [-8.936, -1.872, 13.21], [-3.563, 3.104, 13.215], [-3.551, -1.878, 13.214], [-7.191, -2.504, 13.194], [-7.193, -7.474, 13.185], [-1.808, -2.516, 13.181], [-7.196, -4.358, 13.211], [-1.816, 0.618, 13.215], [-7.188, 0.608, 13.213], [-6.617, 0.114, 15.354], [-9.429, 2.6, 15.37], [-9.507, -2.251, 15.367], [-6.655, 5.142, 15.367], [-12.068, 0.234, 15.384], [-9.461, 7.637, 15.372], [-6.093, 2.054, 18.572], [-8.766, 4.547, 18.546], [-9.409, 0.155, 18.487], [-10.032, -4.23, 18.572], [-12.106, 2.642, 18.484], [-12.733, -1.747, 18.551], [-5.036, 3.758, 21.688], [-7.723, 6.244, 21.688], [-8.619, 2.1, 21.688], [-9.515, -2.043, 21.688], [-11.306, 4.587, 21.688], [-12.202, 0.443, 21.688], [-8.022, -0.11, 24.891], [-10.709, 2.377, 24.891], [-11.605, -1.767, 24.891], [-7.126, 4.034, 24.891], [-14.292, 0.719, 24.891], [-9.813, 6.52, 24.891]]}, "work_of_adhesion_is_capped": "The calculated work to part is larger than the metal's own work of cohesion, so the work of adhesion is the latter. The work to part is the interface's, and a margin of under about 0.1 J/m² doesn't settle which would break first.", "notes_on_the_results": {"warnings": ["The first layer's atoms have moved sideways against one another by 1.0 Å in rms, so that layer has turned or rearranged under the rest of the film, and the results are for that structure. In PET-MAD this placing takes 1.70 J/m² to part, against a median of 1.70 for all 16.", "Relaxed from where they part, the two sides would give 2.12 J/m². The work to part is less, since a side lies lower when it's relaxed as it was first made."]}, "run_times": ["search of a film's placings with PET-MAD (96 atoms): 65 s on 16 vCPUs (AMD EPYC).", "r²SCAN+rVV10 relaxation of a slab, 5 runs (24 to 96 atoms): 53 to 252 s each on 16 vCPUs (Intel Xeon).", "r²SCAN+rVV10 levels of a slab (96 atoms): 95 s on 16 vCPUs (Intel Xeon)."]}